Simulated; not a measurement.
{"capacitor": "A film of polar (Pca2₁) Hf₀.₅Zr₀.₅O₂ (111), 6 cation planes thick, at the polar bulk's lattice, between Pt(111) electrodes, with 1/2 O removed and 1/2 N added for each outermost cation at the top face", "model": "It's a periodic stack at 0 K, which starts as one domain with abrupt, coherent interfaces, though the search may move their outermost anions. One slab of the electrode joins the film's top to the next image's bottom, which shorts the capacitor. The cell's area is 45.3 Å², each plane has 4 of the film's cations, and the electrodes are strained onto it. The alloy is one ordered arrangement, with the same composition in every layer, so its gap can differ from a random alloy's. Unless a change is named, the film starts stoichiometric, with each face ending in a whole plane of O, one for each outermost cation. Its polar axis is at about 55° to its normal. Polarisation is counted from the cubic fluorite's, with every O kept between its two planes of cations.", "method": "Plane-wave PAW DFT in VASP 6.6.1 at 520 eV, with 4 irreducible k-points, Gaussian smearing of 0.15 eV and no spin. For each face the learned potential PET-MAD proposed structures, from a basin-hopping search of the registry and the outermost atoms' places, at one orientation of the electrode. Where it found several low ones, they were ranked by three DFT steps each, in a film of 4 cation planes whose middle was held as in the bulk. The whole stack's atoms and its third cell vector were then relaxed in r²SCAN+rVV10, with PET-MAD proposing the steps. Every other method is a single point on that structure. A barrier is the distance from the Fermi level to the film's band edge, extrapolated to its outermost cations along the straight line of the electrostatic potential at its middle's atoms, whose slope is the field. In a polar (001) fluorite that line is fitted with a tail from each face, which falls to 31% a plane, so its field is the one that the middle would have without the faces' distortions. r²SCAN+rVV10's edges are those of a crystal that repeats the film's middle, on a Γ-centred mesh and without spin–orbit coupling. Each other method's edges are those, moved by its difference from r²SCAN+rVV10 in the bulk. r²SCAN+rVV10, PBEsol, LDA and RPBE, whose gaps are too small, are each self-consistent in the whole stack, as is TASK, whose gap is wider. The values with HSE06's edges keep r²SCAN+rVV10's potential and Fermi level in the stack. The polarisation is the Berry phase of the crystal that repeats the middle, and the displacement field adds the electrons' response to the film's field, by PBEsol's optical permittivity. A layer's offset is null where it lacks a fifth or more of the bulk's anions. A contact is a pair within 1.2 times the sum of its covalent radii, and isn't a bond where anions lie between two metals.", "known_errors": "These ideal interfaces miss our marks against measured ones, which are rough, oxidised and full of defects. Our 52 barriers with HSE06's edges are a mean of 0.6 eV (28%) off, counting three that we couldn't calculate as wholly wrong, and their changes between electrodes 0.47 eV (94%), with 71% of signs right. In GaN the Fermi level always came out too near the valence band, by up to 1.2 eV. In our own tests, HSE06 in the whole stack differed from its edges alone by a mean of 0.15 eV, and by up to 0.7 (25%). An electrode twice as thick moved two stacks' barriers by up to 0.07 eV (3%), and Quantum ESPRESSO matched VASP's PBEsol barriers to a mean of 0.01 eV (under 1%). The barriers' changes on switching also miss our mark. Eight are a mean of 0.7 eV (130%) from measured ones, which is worse than guessing no change. SrRuO₃'s screening length on BaTiO₃ is 2.1 and 3.4 times two measured ones. An electrode twice as thick moved two stacks' changes by 0.05 eV (14 and 10%). The four built-in voltages that we checked against measurements were a mean of 1.3 V (about 190%) off, and two had the wrong sign. These energies have no measured values to be checked against. Faces of nearly the same energy can have very different barriers, and the search can miss a lower one. Between HfO₂, Hf₀.₅Zr₀.₅O₂ and ZrO₂ on one electrode, beyond the usual shift between those films, 30% of the barriers differed by over 0.25 eV (14% of their mean), and the worst by 2.5 eV, which can reverse the change on switching. So such a difference may come from the face that was found, and not from the film or electrode.", "numerical_checks": {"polarised_upwards": "The relaxation took 4 DFT points, and left a largest force of 0.027 eV/Å. A single point with spin ended with no moment over 0.05 µB. A finer k-mesh moves PBEsol's barriers by up to 0.024 eV (0.6% of its gap), and the voltage across the film from -0.170 to -0.192 V (by 13%).", "polarised_downwards": "The relaxation took 7 DFT points, and left a largest force of 0.013 eV/Å. A single point with spin ended with no moment over 0.05 µB. A finer k-mesh moves PBEsol's barriers by up to 0.016 eV (0.4% of its gap), and the voltage across the film from -0.227 to -0.234 V (by 3%)."}, "doubts": ["Some of these results are doubtful; see the notes after them."], "the_film's_bulk": {"lattice": "stress-free", "atoms_in_its_cell": 12, "that_cell's_r²SCAN+rVV10_edges_A": [5.245, 5.035, 5.057], "angles_deg": [90.0, 90.0, 90.0], "gaps_eV": {"r²SCAN+rVV10": 4.59, "PBEsol": 4.03, "LDA": 3.97, "RPBE": 4.14, "TASK": 5.33, "HSE06": 5.75}, "the_polar_phase's_r²SCAN+rVV10_polarisation_across_the_film_uC_per_cm2": 31.9, "its_PBEsol_optical_permittivity": 5.31}, "the_electrodes": {"crystal": "fcc Pt", "face": "Pt(111)", "r²SCAN+rVV10_bulk_a_b_c_A": [3.935, 3.935, 3.935], "principal_strains_to_fit_the_film_percent": [-0.5, -3.1], "atomic_planes": 5, "atoms_in_its_first_plane": {"Pt": 7}}, "on_switching": {"about": "Each polarity has its own lowest interfaces, so these include any change in their bonding or registry, which a real electrode may not follow. The effective screening length is ε₀ times the barrier's change over the displacement field's, and is negative where that bonding outweighs the imperfect screening.", "the_bottom_electrode": {"electron_barrier_with_the_polarisation_pointing_away_less_towards_it_eV": {"r²SCAN+rVV10": 0.06, "PBEsol": 0.06, "LDA": 0.06, "RPBE": 0.06, "TASK": 0.08, "the_methods_agree_in_sign": "yes", "PBEsol_on_a_finer_k-mesh": 0.04}, "r²SCAN+rVV10_effective_screening_length_A": 0.009}, "the_top_electrode": {"electron_barrier_with_the_polarisation_pointing_away_less_towards_it_eV": {"r²SCAN+rVV10": -0.12, "PBEsol": -0.12, "LDA": -0.12, "RPBE": -0.13, "TASK": -0.15, "the_methods_agree_in_sign": "yes", "PBEsol_on_a_finer_k-mesh": -0.08}, "r²SCAN+rVV10_effective_screening_length_A": -0.017}, "built-in_voltage_as_the_top's_electron_barrier_less_the_bottom's_interpolated_to_no_displacement_field_V": {"r²SCAN+rVV10": -0.22, "PBEsol": -0.2, "LDA": -0.19, "RPBE": -0.2, "TASK": -0.27, "the_methods_agree_in_sign": "yes"}, "mean_of_the_two_electron_barriers_upwards_less_downwards_eV": {"r²SCAN+rVV10": 0.09, "PBEsol": 0.09, "LDA": 0.09, "RPBE": 0.09, "TASK": 0.11, "the_methods_agree_in_sign": "yes"}, "energy_polarised_upwards_less_downwards_J_per_m2": {"r²SCAN+rVV10": 0.08, "PBEsol": 0.22, "LDA": 0.28, "RPBE": -0.09, "the_methods_agree_in_sign": "no", "PBEsol_on_a_finer_k-mesh": 0.27}, "r²SCAN+rVV10_voltage_on_the_top_electrode_that_would_make_both_equally_stable_to_first_order_V": -0.12}, "what_the_change_does": {"about": "These are against the same capacitor with no change. The changed face was searched afresh, so they include any change in its reconstruction or registry, which can outweigh a small change's own effect. The O goes to O₂ and the N comes from N₂ at 0 K, with no zero-point energy or correction of the molecule's binding.", "without_the_change": "It stays polar, with 100% of the bulk's polarisation across its middle.", "polarised_upwards": {"outcome": "It stays polar, with 94% of the bulk's polarisation across its middle.", "shift_of_the_top's_electron_barrier_eV": {"r²SCAN+rVV10": -0.23, "PBEsol": -0.2, "LDA": -0.19, "RPBE": -0.19, "TASK": -0.27, "the_methods_agree_in_sign": "yes"}, "energy_of_the_change_eV_for_each_atom_replaced": {"r²SCAN+rVV10": 3.43, "PBEsol": 3.19, "LDA": 3.3, "RPBE": 3.27, "the_methods_agree_in_sign": "yes", "PBEsol_on_a_finer_k-mesh": 3.14}}, "polarised_downwards": {"outcome": "It stays polar, with 106% of the bulk's polarisation across its middle.", "shift_of_the_top's_electron_barrier_eV": {"r²SCAN+rVV10": -0.34, "PBEsol": -0.3, "LDA": -0.3, "RPBE": -0.31, "TASK": -0.43, "the_methods_agree_in_sign": "yes"}, "energy_of_the_change_eV_for_each_atom_replaced": {"r²SCAN+rVV10": 3.32, "PBEsol": 2.88, "LDA": 2.9, "RPBE": 3.4, "the_methods_agree_in_sign": "yes", "PBEsol_on_a_finer_k-mesh": 2.76}}}, "polarised_upwards": {"outcome": "It stays polar, with 94% of the bulk's polarisation across its middle.", "between_the_outermost_cation_planes_A": 14.75, "barriers_at_the_bottom_and_top_eV": {"HSE06's edges on r²SCAN+rVV10's line-up": {"for_electrons": [2.79, 2.6], "for_holes": [2.96, 3.15]}, "r²SCAN+rVV10": {"for_electrons": [2.37, 2.18], "for_holes": [2.22, 2.42]}, "PBEsol": {"for_electrons": [2.08, 1.91], "for_holes": [1.95, 2.12]}, "LDA": {"for_electrons": [2.03, 1.86], "for_holes": [1.95, 2.12]}, "RPBE": {"for_electrons": [2.14, 1.97], "for_holes": [2.0, 2.17]}, "TASK": {"for_electrons": [2.83, 2.59], "for_holes": [2.5, 2.74]}, "PBEsol_on_a_finer_k-mesh": {"for_electrons": [2.07, 1.88], "for_holes": [1.95, 2.14]}}, "upward_field_in_the_film_MV_per_cm": {"r²SCAN+rVV10": -1.3, "PBEsol": -1.2, "LDA": -1.2, "RPBE": -1.1, "TASK": -1.6}, "r²SCAN+rVV10_in_the_middle": {"upward_polarisation_of_its_structure_at_no_field_uC_per_cm2": 29.9, "upward_displacement_field_uC_per_cm2": 29.3, "strain_across_the_film_percent": 0.1}, "r²SCAN+rVV10_cation_planes_from_the_bottom": {"height_A": [0.0, 2.94, 5.9, 8.85, 11.8, 14.75], "cations'_offset_above_their_layer's_anions_A": [0.12, 0.16, 0.16, 0.16, 0.16, null], "that_offset_in_the_bulk_A": [0.17, 0.17, 0.17, 0.17, 0.17, 0.17], "states_at_the_Fermi_level_per_eV_and_cation": [0.033, 0.0021, 0.00012, 0.00013, 0.0025, 0.055], "cations'_mean_Bader_charge_e": [2.62, 2.67, 2.67, 2.67, 2.67, 2.53]}, "r²SCAN+rVV10_interfaces": {"bottom": {"outermost_cations_to_the_electrode's_first_plane_A": 3.01, "that_plane's_buckling_A": 0.16, "outermost_non-metals'_heights_beyond_those_cations_A": {"O": [0.46, 0.78, 0.89, 1.08]}, "contacts_from_the_film_to_the_electrode": [{"pair": "O–Pt", "per_nm2": 6.6, "shortest_and_mean_A": [2.01, 2.11]}, {"pair": "Hf–Pt", "per_nm2": 15.5, "shortest_and_mean_A": [3.03, 3.49]}, {"pair": "Zr–Pt", "per_nm2": 11.0, "shortest_and_mean_A": [3.09, 3.4]}], "Bader_charge_of_the_electrode's_nearer_half_e_per_nm2": 0.31, "outermost_non-metals'_mean_Bader_charges_e": {"O": -1.21}, "search": "Of 192 structures relaxed on PET-MAD, no other was distinct and low enough to try in DFT."}, "top": {"outermost_cations_to_the_electrode's_first_plane_A": 2.7, "that_plane's_buckling_A": 0.27, "outermost_non-metals'_heights_beyond_those_cations_A": {"N": [0.73, 1.4], "O": [-0.22, 0.73]}, "contacts_from_the_film_to_the_electrode": [{"pair": "N–Pt", "per_nm2": 8.8, "shortest_and_mean_A": [2.07, 2.09]}, {"pair": "O–Pt", "per_nm2": 2.2, "shortest_and_mean_A": [2.08, 2.08]}, {"pair": "Hf–Pt", "per_nm2": 15.5, "shortest_and_mean_A": [2.73, 3.31]}, {"pair": "Zr–Pt", "per_nm2": 13.3, "shortest_and_mean_A": [2.91, 3.16]}], "Bader_charge_of_the_electrode's_nearer_half_e_per_nm2": -0.79, "outermost_non-metals'_mean_Bader_charges_e": {"N": -1.25, "O": -1.27}, "search": "PET-MAD relaxed 192 structures, and DFT tried 4. In J/m² over the chosen one they had 0.08, 0.05, 0.00, 0.06 in r²SCAN+rVV10, roughly, and -0.01, -0.01, 0.00, 0.02 on PET-MAD."}}, "r²SCAN+rVV10_structure": {"formula": "O46Hf12Zr12N2Pt35", "cell_A": [[-3.486, 6.227, 0.0], [-7.27, 0.0, 0.0], [1.746, -2.536, 30.143]], "only_these_atoms_are_printed": "those from 0.7 Å inside the outermost cations' planes to 3.7 Å outside", "atoms_x_y_z_A": "Pt -10.24 6.13 -3.09; Pt -8.22 4.32 -3.09; Pt -5.60 5.20 -3.03; Pt -6.15 2.54 -3.02; Pt -1.54 1.62 -2.96; Pt -4.14 0.74 -2.94; Pt -3.56 3.43 -2.93; O -8.14 4.25 -1.08; O -1.33 1.35 -0.89; O -3.58 3.90 -0.78; O -5.88 0.93 -0.46; O -5.75 5.04 -0.23; Hf -3.79 5.93 -0.18; Zr -7.62 5.96 -0.02; Zr -5.42 2.92 0.02; Hf -1.92 2.98 0.18; O -3.66 1.74 0.55; O -5.31 5.25 14.07; O -8.88 3.23 14.52; Hf -6.96 4.01 14.60; Zr -3.45 4.15 14.70; Zr -1.36 1.04 14.79; Hf -5.15 1.12 14.89; N -10.39 6.17 15.47; O -5.19 3.21 15.48; N -3.12 1.14 16.15; Pt -7.69 4.32 17.28; Pt -2.98 5.26 17.35; Pt -7.23 1.68 17.45; Pt -2.53 2.62 17.46; Pt -5.57 6.11 17.48; Pt -5.16 3.46 17.54; Pt -4.65 0.78 17.55"}}, "polarised_downwards": {"outcome": "It stays polar, with 106% of the bulk's polarisation across its middle.", "between_the_outermost_cation_planes_A": 14.73, "barriers_at_the_bottom_and_top_eV": {"HSE06's edges on r²SCAN+rVV10's line-up": {"for_electrons": [2.73, 2.48], "for_holes": [3.02, 3.28]}, "r²SCAN+rVV10": {"for_electrons": [2.31, 2.06], "for_holes": [2.29, 2.54]}, "PBEsol": {"for_electrons": [2.02, 1.79], "for_holes": [2.01, 2.24]}, "LDA": {"for_electrons": [1.97, 1.74], "for_holes": [2.01, 2.24]}, "RPBE": {"for_electrons": [2.08, 1.84], "for_holes": [2.06, 2.3]}, "TASK": {"for_electrons": [2.75, 2.44], "for_holes": [2.58, 2.89]}, "PBEsol_on_a_finer_k-mesh": {"for_electrons": [2.03, 1.8], "for_holes": [2.0, 2.23]}}, "upward_field_in_the_film_MV_per_cm": {"r²SCAN+rVV10": -1.7, "PBEsol": -1.5, "LDA": -1.5, "RPBE": -1.6, "TASK": -2.1}, "r²SCAN+rVV10_in_the_middle": {"upward_polarisation_of_its_structure_at_no_field_uC_per_cm2": -33.9, "upward_displacement_field_uC_per_cm2": -34.7, "strain_across_the_film_percent": 0.0}, "r²SCAN+rVV10_cation_planes_from_the_bottom": {"height_A": [0.0, 2.93, 5.88, 8.83, 11.78, 14.73], "cations'_offset_above_their_layer's_anions_A": [-0.24, -0.18, -0.18, -0.18, -0.17, null], "that_offset_in_the_bulk_A": [-0.17, -0.17, -0.17, -0.17, -0.17, -0.17], "states_at_the_Fermi_level_per_eV_and_cation": [0.032, 0.0025, 0.00014, 9.9e-05, 0.0017, 0.04], "nearest_phase_of_each_layer": ["polar downwards, but distorted", "polar downwards", "polar downwards", "polar downwards", "polar downwards", null], "cations'_mean_Bader_charge_e": [2.57, 2.67, 2.67, 2.67, 2.67, 2.58]}, "r²SCAN+rVV10_interfaces": {"bottom": {"outermost_cations_to_the_electrode's_first_plane_A": 2.73, "that_plane's_buckling_A": 0.35, "outermost_non-metals'_heights_beyond_those_cations_A": {"O": [-0.32, 0.56, 0.74, 0.81]}, "contacts_from_the_film_to_the_electrode": [{"pair": "O–Pt", "per_nm2": 6.6, "shortest_and_mean_A": [2.06, 2.13]}, {"pair": "Hf–Pt", "per_nm2": 13.3, "shortest_and_mean_A": [2.8, 3.24]}, {"pair": "Zr–Pt", "per_nm2": 15.5, "shortest_and_mean_A": [2.84, 3.3]}], "Bader_charge_of_the_electrode's_nearer_half_e_per_nm2": -1.78, "outermost_non-metals'_mean_Bader_charges_e": {"O": -1.22}, "search": "PET-MAD relaxed 192 structures, and DFT tried 3. In J/m² over the chosen one they had 0.00, 0.00, 0.25 in r²SCAN+rVV10, roughly, and -0.01, 0.00, 0.18 on PET-MAD."}, "top": {"outermost_cations_to_the_electrode's_first_plane_A": 2.85, "that_plane's_buckling_A": 0.82, "outermost_non-metals'_heights_beyond_those_cations_A": {"N": [1.44, 1.59], "O": [0.45, 0.52]}, "contacts_from_the_film_to_the_electrode": [{"pair": "N–Pt", "per_nm2": 13.3, "shortest_and_mean_A": [2.01, 2.05]}, {"pair": "Hf–Pt", "per_nm2": 11.0, "shortest_and_mean_A": [2.82, 3.24]}, {"pair": "Zr–Pt", "per_nm2": 13.3, "shortest_and_mean_A": [2.98, 3.35]}], "Bader_charge_of_the_electrode's_nearer_half_e_per_nm2": 0.57, "outermost_non-metals'_mean_Bader_charges_e": {"N": -1.06, "O": -1.28}, "search": "PET-MAD relaxed 192 structures, and DFT tried 4. In J/m² over the chosen one they had 0.00, 0.14, 0.00, 0.10 in r²SCAN+rVV10, roughly, and 0.00, 0.10, 0.10, 0.14 on PET-MAD."}}, "r²SCAN+rVV10_structure": {"formula": "O46Hf12Zr12N2Pt35", "cell_A": [[-3.486, 6.227, 0.0], [-7.27, 0.0, 0.0], [-0.474, 3.673, 29.842]], "only_these_atoms_are_printed": "those from 0.7 Å inside the outermost cations' planes to 3.7 Å outside", "atoms_x_y_z_A": "Pt -5.45 2.93 -2.86; Pt -8.09 2.06 -2.81; Pt -6.03 0.28 -2.78; Pt -7.51 4.75 -2.78; Pt -2.85 3.84 -2.68; Pt -4.87 5.68 -2.68; Pt -3.43 1.20 -2.51; O -5.65 2.84 -0.81; O -7.75 4.50 -0.74; O -4.21 6.09 -0.56; Zr -9.65 4.93 -0.08; Hf -5.83 4.83 -0.04; Zr -7.49 1.94 -0.03; Hf -3.97 1.93 0.15; O -2.08 2.67 0.32; O -5.69 0.73 0.58; O -7.36 4.24 14.21; Hf -1.73 2.96 14.59; Zr -6.88 6.18 14.72; Zr -5.53 3.01 14.75; O -5.16 0.89 14.82; Hf -7.21 0.01 14.88; O -7.33 1.96 15.18; O -5.12 5.05 15.25; N -9.56 4.50 16.18; N -2.75 1.46 16.33; Pt -3.59 3.15 17.01; Pt -8.01 4.08 17.51; Pt -10.05 5.92 17.61; Pt -3.97 0.48 17.68; Pt -6.00 2.34 17.72; Pt -1.32 1.41 17.75; Pt -5.34 4.95 17.82"}}, "notes_on_the_results": {"doubts": ["With the film polarised upwards, the bottom electrode's planes 1 and 2, counted from the film, slid over the next by up to 0.7 Å, out of its crystal's stacking.", "With the film polarised upwards, the top electrode's plane 2, counted from the film, slid over the next by 0.7 Å, out of its crystal's stacking.", "With the film polarised upwards, the top electrode's plane 1, counted from the film, rearranged, with atoms 1.0 Å (rms) from its crystal's sites.", "In the capacitor that it's compared with, the bottom electrode's planes 1 and 2, counted from the film, slid over the next by up to 0.7 Å, out of its crystal's stacking.", "In the capacitor that it's compared with, the top electrode's planes 1 and 2, counted from the film, slid over the next by up to 0.7 Å, out of its crystal's stacking.", "A finer k-mesh moves one of its differences of energy by 0.24 eV a cell (by 4%), as is shown beside it."]}, "run_times": ["r²SCAN+rVV10 relaxation of the film's bulk crystal in VASP (12 atoms): 830 s on 32 vCPUs (AMD EPYC).", "r²SCAN+rVV10, PBEsol, LDA, RPBE, TASK band edges of the film's bulk crystal in VASP (12 atoms): 117 s on 32 vCPUs (AMD EPYC).", "HSE06 band edges of the film's bulk crystal in VASP (12 atoms): 3,415 s on 32 vCPUs (AMD EPYC).", "r²SCAN+rVV10 Berry phases and PBEsol optical permittivity of the film's bulk crystal in VASP (12 atoms): 938 s on 32 vCPUs (AMD EPYC).", "r²SCAN+rVV10 relaxation of an electrode's bulk crystal in VASP (4 atoms): 309 s on 16 vCPUs (AMD EPYC).", "r²SCAN+rVV10 relaxation and single points of a molecule in VASP, 2 runs (2 atoms): 178 to 313 s each on 16 vCPUs (AMD EPYC).", "search for an interface's structure with the learned potential PET-MAD, 4 runs (71 atoms): 346 to 435 s each on 32 vCPUs (AMD EPYC, Intel Xeon).", "first relaxation of a capacitor with the learned potential PET-MAD, 14 runs (83 to 107 atoms): 12 to 31 s each on 8 vCPUs (AMD EPYC, Intel Xeon).", "r²SCAN+rVV10 relaxation of a capacitor in VASP, with steps from PET-MAD, 15 runs (83 to 107 atoms): 1,013 to 4,377 s each on 32 vCPUs (AMD EPYC, Intel Xeon).", "r²SCAN+rVV10 single point of a capacitor in VASP, with Bader charges by critic2, 3 runs (107 atoms): 732 to 1,262 s each on 32 vCPUs (AMD EPYC).", "PBEsol, LDA, RPBE single points of a capacitor in VASP, 3 runs (107 atoms): 873 to 1,374 s each on 32 vCPUs (AMD EPYC, Intel Xeon).", "PBEsol single point of a capacitor in VASP, 3 runs (107 atoms): 1,049 to 1,552 s each on 32 vCPUs (AMD EPYC, Intel Xeon).", "r²SCAN+rVV10 single point of a capacitor with spin in VASP, 3 runs (107 atoms): 2,291 to 2,679 s each on 32 vCPUs (AMD EPYC, Intel Xeon).", "TASK single point of a capacitor in VASP, 3 runs (107 atoms): 1,020 to 1,278 s each on 32 vCPUs (AMD EPYC).", "r²SCAN+rVV10 band edges and Berry phase of a crystal that repeats the film's middle in VASP, 3 runs (12 atoms): 81 to 107 s each on 32 vCPUs (AMD EPYC, Intel Xeon)."]}